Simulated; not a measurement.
{"fragment": "H", "formula": "H", "covered_by": "H*, 6 in the cell, or 5.2 a nm²", "face": "NiSi₂(111)", "about": "Part of a network of reactions for the thermal atomic layer deposition of NiSi2 on itself. The slab was cut from the crystal at rev-vdW-DF2's lattice (a = 5.437 Å), and is 10.9 Å thick, with its lowest 50% of atoms held and Si outermost. In rev-vdW-DF2 it had the lowest surface energy of 18 endings of 9 low-index faces that aren't polar, each in its smallest cell, at chemical potentials midway between those of the film's equilibria with its two neighbouring solids. In rev-vdW-DF2's tests of this slab with Cl, CO and an adatom, a finer k-mesh than the energies' moved an energy of adsorption by up to 0.02 eV (2.5%), a wider cell (where the site was the same) by 0.009 eV (1.1%), and more held layers by 0.01 eV (1.2%), where the percentages are of those energies' mean size.", "method": "Plane-wave PAW DFT in our DFT code. rev-vdW-DF2 made the structures and vibrations, from starts that learned potentials proposed, and r²SCAN+rVV10, optB88-vdW and RPBE are single points on those structures. optB88-vdW is close kin to rev-vdW-DF2, so their agreement shows little. RPBE has no dispersion, so it binds large fragments too weakly, to the slab and to each other. A star marks what is adsorbed. Energies are electronic, with no zero-point energy unless they say so. PET-MAD ran with D3 dispersion. The slab is Ni36Si72, with its lowest 54 atoms held, in a cell of 1.15 nm² by 25 Å, with a dipole correction. Its k-mesh is 2×2 shifted for structures and 3×3 shifted for energies, which are extrapolated from a Gaussian smearing of 0.2 eV. Each energy had a search for lower electronic states. rev-vdW-DF2's also tested for a magnet, and the other methods have spin only where it found one. In a bond or a structure the slab's atoms are marked (s) and the layer's (l), and z is from the slab's highest atom under the layer alone. Atoms count as bonded within 1.22 times the sum of their covalent radii plus 0.1 Å, and hollows of different stacking aren't told apart. Wavenumbers are with the slab held still, so by the reduced mass the stretch of a bond to one of its atoms is too low, by up to about half where that atom is much the lighter. The layer is held still too, so the stretch of a heavy atom's bond to one of its light atoms can be several times too low. The layer's copies are spectators, and whatever the equation names is added to them. Every structure has that same count, which stay whole on the slab but are arranged anew, and its energy is taken against the layer alone, as its own search arranged it, which needn't be the lowest way. What is added can squeeze the spectators into the rest of a small cell, which can cost more than on a wide face at this coverage. Only a metal atom that is added, bare or in a complex, may bond to spectators, and not if one of its ligands is their like. Any other bond to one counts as another species, and so as another step. Whether such a layer would form, or last at a process's temperature, isn't tested here.", "the_layer_alone_in_rev-vdW-DF2": {"copies_by_their_bonds": {"H to 1 Si": 6}}, "known_errors": ["Against 9 binding energies of H, O and small molecules on Ru, Rh and Ir, derived from measurements, the mean absolute error was 0.33 eV (29% of the mean size) in rev-vdW-DF2, 0.49 (43%) in r²SCAN+rVV10, 0.33 (29%) in optB88-vdW and 0.29 (25%) in RPBE. In rev-vdW-DF2, all of them were too strong. RPBE's error is mostly that of NH₃ and two alkanes, which it binds too weakly or not at all. In rev-vdW-DF2, 7 differences between them of over 0.2 eV (0.61 on average) were 25% off, and 100% had the right sign. So rev-vdW-DF2 missed our pass mark (0.2 eV and 25%, with differences under 50% off and 85% right in sign). Trends between faces are barely tested. No measured case had a halogen, a precursor or a large ligand, or was on Mo or a compound.", "That check is of clean faces. Among spectators only two values were checked, water's binding among O on Ru and CO's barrier to burning among O on Rh (with 0.44 of a layer, against the measured 0.5), and the mean absolute error was 0.18 eV (20% of the mean size) in rev-vdW-DF2, 0.33 (37%) in r²SCAN+rVV10, 0.18 (21%) in optB88-vdW and 0.27 (30%) in RPBE. These are too few for a pass.", "A lower arrangement may exist. A fragment that is no step's reactant has seldom had such a start.", "Of 161 random states and tops on covered faces, a search twice as long from another seed found one lower by over 0.1 eV for 29 (18%), by 1.12 eV at most, and only a higher one for 25. It found one for 1 of the 2 that had none.", "In 14 random cases with no spin in the narrower cells, VASP's r²SCAN+rVV10 gave the saddles' heights over their two ends within 0.008 eV of this program's on average (1.0% of their mean size), and 0.04 eV at worst."], "search": "The learned potential PET-MAD relaxed 65 starts, and then 32 changes to the lowest. Some were set aside, as a spectator rose out of contact with the slab (4 starts). Another learned potential relaxed the lowest again. DFT relaxed 2 of the proposed structures.", "reaction": "0.5 H2(g) → H*", "its_energy_eV": {"covered": {"rev-vdW-DF2": -0.23, "r²SCAN+rVV10": -0.37, "optB88-vdW": -0.24, "RPBE": -0.15, "range": "0.22 eV, 89% of their mean size (0.14 eV without RPBE)", "signs": "agree"}, "clean": {"rev-vdW-DF2": -0.28, "r²SCAN+rVV10": -0.42, "optB88-vdW": -0.3, "RPBE": -0.22}}, "rise_from_the_clean_face_eV": {"rev-vdW-DF2": 0.05, "r²SCAN+rVV10": 0.04, "optB88-vdW": 0.06, "RPBE": 0.07, "range": "0.03 eV, of values near zero (0.02 eV without RPBE)", "signs": "agree"}, "in_rev-vdW-DF2": {"bonded": "H to 1 Si", "bonded_on_the_clean_face": "H to 1 Si", "bonds_to_the_slab_Å": {"H1–Si(s)": [1.5]}, "bader_charge_e": -0.6, "work_function_eV": {"the_layer_alone": 4.86, "with_it": 4.86}, "wavenumbers_cm-1": "477 500 2032", "to_the_nearest_spectators_Å": ["H1–H(l) 3.65", "H1–H(l) 3.74", "H1–H(l) 3.77"], "structure_Å": "H1 0.00 0.00 1.46; Si(s) -0.04 -0.06 -0.04; H(l) 1.87 3.13 1.48; H(l) 3.74 0.00 1.47; H(l) -1.99 3.20 1.49"}, "run_times": ["a search for a fragment's layers with the learned potential PET-MAD (135 atoms): 2,853 s on 16 vCPUs (AMD EPYC).", "anneals by molecular dynamics, and relaxations with a learned potential, and not DFT (114 atoms): 107 s on one shared H100.", "relaxations with a learned potential, and not DFT, 2 runs (114 to 115 atoms): 1 s each on one shared H100.", "rev-vdW-DF2 relaxation of a slab in our DFT code, 6 runs (114 to 115 atoms): 42 to 178 s each on 16 vCPUs (AMD EPYC, Intel Xeon).", "rev-vdW-DF2 single point on a slab in our DFT code, with a search for lower electronic states, 3 runs (114 to 115 atoms): 56 to 390 s each on 16 vCPUs (AMD EPYC, Intel Xeon).", "a search for a fragment's poses with the learned potential PET-MAD (109 atoms): 85 s on 16 vCPUs (AMD EPYC).", "a search for a fragment's poses among spectators with the learned potential PET-MAD (115 atoms): 412 s on 16 vCPUs (Intel Xeon).", "r²SCAN+rVV10 single point on a slab in our DFT code, with a search for lower electronic states, 2 runs (114 to 115 atoms): 202 to 217 s each on 16 vCPUs (AMD EPYC, Intel Xeon).", "optB88-vdW single point on a slab in our DFT code, with a search for lower electronic states, 2 runs (114 to 115 atoms): 33 to 68 s each on 16 vCPUs (AMD EPYC).", "RPBE single point on a slab in our DFT code, with a search for lower electronic states, 2 runs (114 to 115 atoms): 48 to 89 s each on 16 vCPUs (AMD EPYC, Intel Xeon).", "rev-vdW-DF2 force constants of an adsorbate by finite differences in our DFT code (115 atoms): 94 s on 16 vCPUs (AMD EPYC)."]}